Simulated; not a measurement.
{"formula": "Lu3BC3", "space_group": "Cmcm", "property": "Seebeck coefficient against doping and temperature", "of": {"carriers": "holes"}, "method": {"name": "Boltzmann equation at a constant relaxation time, on r²SCAN's bands with spin–orbit coupling", "program": "The DFT code and BoltzTraP2 26.3.1", "known_error": "In our tests on six undoped semimetals at 300 K, it had the wrong sign in four, and missed the measured coefficients by 9 to 177 μV/K. In later tests with the DFT code on ScAs and WSi₂, whose bands overlap by over 1 eV, it had the right signs, and missed their small coefficients by up to 7 μV/K. Our only test on a doped crystal whose bands overlap by over 0.1 eV in r²SCAN was Cu₃SbSe₄, which is really a semiconductor, and there it missed measured coefficients by up to 340 μV/K. Our checks add no k-points between the lines that a note describes, so a value can occasionally be off by several times what they show, above all where many bands cross near an edge, as in a supercell."}, "notes": ["Each mass is that of one parabolic band with as many holes and the same conductivity or Seebeck coefficient. Those are of the holes alone, and count the undoped crystal's own among them.", "The values without an axis are for grains of all orientations side by side.", "While one sign of carrier conducts, the coefficient depends on how the relaxation time changes with energy, and not on its length. The second set of values has scattering in proportion to the density of states, which in doped crystals missed measurements by more, nearly always falling short, and sometimes had the wrong sign. Among undoped semimetals it had the measured sign in CoSi, NbP, NbAs, TaAs and ScAs, but on r²SCAN's bands not in Fe₂VAl.", "Doping only moves the Fermi level in the static crystal's bands, which is crude at 10²¹ per cm³. Phonon drag and polarons are left out, and whether the crystal can be so doped or so heated isn't calculated."], "caution": "Some of these results are doubtful; see the notes after them.", "values": {"net_doping_per_cm3": [1e+18, 1e+19, 1e+20, 1e+21], "seebeck_coefficient_microvolt_per_K": {"300 K": [-4, -4, -4, 1], "600 K": [-6, -6, -5, 3], "900 K": [-6, -6, -5, 7]}, "seebeck_coefficient_with_scattering_by_density_of_states_microvolt_per_K": {"300 K": [1, 1, 1, 8], "600 K": [7, 7, 7, 12], "900 K": [14, 14, 14, 14]}, "seebeck_coefficient_by_axis_microvolt_per_K": {"a": {"300 K": [11, 11, 11, 11], "600 K": [23, 23, 22, 23], "900 K": [34, 34, 34, 36]}, "b": {"300 K": [8, 9, 9, 10], "600 K": [17, 17, 17, 19], "900 K": [24, 24, 24, 29]}, "c": {"300 K": [-31, -31, -32, -42], "600 K": [-56, -56, -58, -75], "900 K": [-76, -76, -78, -98]}}, "conductivity_over_relaxation_time_1e18_per_ohm_m_s": {"300 K": [87, 87, 86, 85], "600 K": [88, 88, 87, 86], "900 K": [89, 89, 89, 89]}, "conductivity_over_relaxation_time_by_axis_1e18_per_ohm_m_s": {"a": {"300 K": [87, 87, 89, 110], "600 K": [88, 88, 89, 110], "900 K": [89, 90, 91, 110]}, "b": {"300 K": [84, 84, 85, 100], "600 K": [86, 86, 87, 100], "900 K": [89, 89, 90, 100]}, "c": {"300 K": [90, 89, 85, 46], "600 K": [90, 90, 86, 49], "900 K": [90, 90, 86, 53]}}, "undoped_seebeck_coefficient_microvolt_per_K": {"300 K": -4, "600 K": -6, "900 K": -6}, "undoped_seebeck_coefficient_with_scattering_by_density_of_states_microvolt_per_K": {"300 K": 1, "600 K": 7, "900 K": 14}, "undoped_seebeck_coefficient_by_axis_microvolt_per_K": {"a": {"300 K": 11, "600 K": 23, "900 K": 34}, "b": {"300 K": 8, "600 K": 17, "900 K": 24}, "c": {"300 K": -31, "600 K": -56, "900 K": -76}}, "undoped_conductivity_over_relaxation_time_1e18_per_ohm_m_s": {"300 K": 87, "600 K": 88, "900 K": 89}, "undoped_conductivity_over_relaxation_time_by_axis_1e18_per_ohm_m_s": {"a": {"300 K": 87, "600 K": 88, "900 K": 89}, "b": {"300 K": 84, "600 K": 86, "900 K": 89}, "c": {"300 K": 90, "600 K": 90, "900 K": 90}}, "undoped_carriers_of_each_sign_per_cm3": {"300 K": 8.2e+20, "600 K": 8.5e+20, "900 K": 9.1e+20}, "fermi_level_below_the_valence_band_top_eV": {"300 K": [0.35, 0.35, 0.36, 0.48], "600 K": [0.35, 0.35, 0.36, 0.48], "900 K": [0.36, 0.36, 0.37, 0.49]}, "conductivity_mass_in_electron_masses": {"300 K": [0.51, 0.51, 0.52, 0.58], "600 K": [0.52, 0.52, 0.53, 0.59], "900 K": [0.54, 0.54, 0.55, 0.61]}, "seebeck_mass_in_electron_masses": {"300 K": [0.66, 0.67, 0.68, 0.68], "600 K": [0.68, 0.68, 0.68, 0.69], "900 K": [0.7, 0.7, 0.7, 0.73]}, "highest_power_factor_over_relaxation_time_1e10_W_per_m_K2_s": {"300 K": null, "600 K": null, "900 K": 0.42}, "doping_at_that_power_factor_per_cm3": {"300 K": null, "600 K": null, "900 K": 1e+21}, "seebeck_coefficient_at_that_power_factor_microvolt_per_K": {"300 K": null, "600 K": null, "900 K": 7}, "overlap_of_these_bands_eV": 0.74}, "structure": {"cell": {"a": 4.957, "b": 4.982, "c": 15.668}, "sites": [["Lu", "4c", 0, 0.0791, 0.25], ["Lu", "8f", 0, 0.4257, 0.6046], ["B", "4a", 0, 0, 0], ["C", "4c", 0, 0.5852, 0.25], ["C", "8f", 0, 0.0838, 0.0888]], "relaxed_in": "r²SCAN", "starting_structure": "a calculated one from the Materials Project"}, "ground_state": {"method": "r²SCAN", "program": "dft", "energy_above_hull_meV_per_atom": 0, "magnetic_order": "none"}, "notes_on_the_results": {"notes": ["The undoped crystal's own electrons and holes change the coefficient by 10 μV/K or more up to 10²¹ per cm³ at 300 K, up to 10²¹ at 600 K and up to 10²¹ at 900 K, and the second set's often at heavier doping and lower temperature too. Those values, of which some even have their sign reversed, hang on the overlap, and on giving electrons and holes the same relaxation time. r²SCAN can close a real gap.", "The bands have an overlap of 0.74 eV, against an overlap of 0.73 eV without spin–orbit coupling. A narrow gap or an overlap can change much with the method, and these results with it.", "The sums count the calculated bands' states within 1.2 eV of the band edges, with BoltzTraP2's limit on the Fermi function's argument (fd._FD_XMAX) set to 60. For the second set, our script finds the mean squared velocity at each energy in bins of 0.005 meV, on up to eight randomly shifted k-meshes.", "BoltzTraP2 interpolated the bands from 3,579 k-points that symmetry leaves distinct, and misses further points in and around the overlap by about 1 meV. The crystal's lattice planes lie up to 15.7 Å apart, so each k-point near a band edge was put on a line of 16 across the zone, at right angles to those planes. As a check, the sums were repeated with lines of half as many, and with a Fourier series that is smoother from one line to the next, and on a coarser mesh of the interpolated bands, each time with other random shifts. That changes the given tables of Seebeck coefficients and conductivities by 2% or less, with a coefficient's size taken as at least 86 μV/K and at most 500. Any that it changes by over 5%, or doesn't give, is null, as is an axis's coefficient wherever its conductivity is. So is any mass or power factor that rests on one, or itself changes by over 10%, or whose best doping isn't settled.", "If the real crystal has a gap, even HSE06 may leave it too narrow or closed, since the structure was relaxed without one, which can move the bonds that set it.", "The undoped values hang on the overlap, and the coefficient above all on the assumption that electrons and holes have the same relaxation time. At 300, 600 and 900 K the two sets disagree even in its sign, so the bands alone don't settle it.", "The highest power factor is sought among the dopings of 10¹⁷ to 10²¹ per cm³ that give the coefficient the carriers' own sign, and leave the Fermi level within 0.5 eV of the overlap. At 900 K it is still rising at one of those limits. At 900 K its coefficient is under 100 μV/K in size, so the carriers' own conduction of heat would leave a poor thermoelectric."]}, "run_times": {"this_property": ["r²SCAN+SOC single point with band energies, 7 runs (14 atoms, 288 k-points): from 33 s (bands at 62 k-points) to 1.7 min (bands at 126 k-points) on 16 vCPUs, summing to 7.8 min.", "r²SCAN+SOC single point with band energies, 13 runs (14 atoms, 288 k-points): from 67 s to 3.3 min (both of those: bands at 213 k-points) on 16 vCPUs (Intel Xeon), summing to 30 min.", "BoltzTraP2, band interpolation and Boltzmann transport, 3 runs (14 atoms, 13 bands, 3,579 irreducible k-points): 2.1 to 3.4 min each on 16 vCPUs (AMD EPYC), summing to 8.1 min.", "BoltzTraP2, band interpolation and Boltzmann transport (14 atoms, 13 bands, 2,389 irreducible k-points): 1.9 min on 4 vCPUs (AMD EPYC).", "Together these used 12 vCPU-hours."]}}